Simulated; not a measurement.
{"formula": "Cs2Pt3S4", "space_group": "Fmmm", "property": "orbital make-up of the electronic states", "method": {"name": "r²SCAN+rVV10, with Löwdin's projections of the states", "program": "our DFT code", "known_error": "In our tests on 61 crystals, our DFT code and VASP agreed within 0.05 eV on a centre and 1 point on a share nine times in ten, but another choice of orbitals often changes a share by 10 to 60% of itself, and typically moves a centre by 0.1 eV, or by 0.3 for an early metal's d and 0.7 for a metal's p."}, "notes": ["Our DFT code projects the states on free atoms' orbitals, made orthogonal by Löwdin's method, and our own script averages over energy, so counts and shares are approximate.", "A shell's centre is the mean energy of the middle 80% of its filled states, over all its element's atoms, and its marks are the means around their 10% and 90% points. Its count includes its share of the bonds, so a formally empty shell has one too.", "Energies are from the valence-band top, and states are counted down to −12 eV, or −17 for Cs 5p and S 3p. A shell may have gaps between its marks, so its centre is a mean and needn't be a level. Weight in a distant band can pull a mark far out, and the centre too.", "The shares of the highest filled and the lowest empty state are means over any states that are degenerate with them. Those within 0.3 eV can differ, since a flatter band nearby can outweigh that state.", "The rest of the states lies in shells that aren't named, such as most elements' outer s, or in no orbital, as between the atoms. Most metals' empty p shells aren't projected on, so their neighbours' counts and shares take in part of that weight.", "The empty d shell of Cs isn't projected on, so the other atoms' shares take in part of that weight.", "These states are calculated without spin–orbit coupling, which would split Cs 5p and Pt 5d.", "The remaining notes are on the crystal's structure and ground state.", "The gap in r²SCAN+rVV10 is typically 20 to 30% too narrow, by our tests."], "caution": "The crystal's structure or ground state is in some doubt; see the notes after the results.", "structure": {"cell": {"a": 6.414, "b": 10.937, "c": 13.447}, "sites": [["Cs", "8i", 0, 0, 0.3444], ["Pt", "4a", 0, 0, 0], ["Pt", "8e", 0.25, 0.25, 0], ["S", "16m", 0, 0.168, 0.1098]], "relaxed_in": "r²SCAN+rVV10", "starting_structure": "a measured one from the Crystallography Open Database"}, "values": {"filled_shells": {"Cs 5p": {"electrons_per_atom": 6.0, "centre_eV": -8.77, "lower_mark_eV": -9.1, "upper_mark_eV": -8.2}, "Pt 5d": {"electrons_per_atom": 8.7, "centre_eV": -2.69, "lower_mark_eV": -5.6, "upper_mark_eV": -0.6}, "S 3p": {"electrons_per_atom": 4.6, "centre_eV": -3.69, "lower_mark_eV": -6.1, "upper_mark_eV": -0.8}}, "shares_within_0.3_eV_of_the_valence_band_top_percent": {"Pt 5d": 62, "S 3p": 30, "the rest": 7}, "shares_within_0.3_eV_of_the_conduction_band_bottom_percent": {"S 3p": 50, "Pt 5d": 36, "the rest": 15}, "shares_of_the_highest_filled_state_percent": {"S 3p": 51, "Pt 5d": 48, "the rest": 1}, "shares_of_the_lowest_empty_state_percent": {"S 3p": 40, "Pt 5d": 35, "the rest": 25}}, "ground_state": {"method": "r²SCAN+rVV10", "program": "our DFT code", "energy_above_hull_meV_per_atom": 0, "magnetic_order": "none"}, "notes_on_the_results": {"notes": ["The highest energy at which Cs 5p holds most of the states is −8.39 eV, and the next band begins 1.55 eV above that.", "The remaining notes are on the crystal's structure and ground state.", "Learned potentials relaxed some other structures of this formula and put them higher, and DFT didn't calculate them, so one may still be lower."]}, "run_times": {"this_property": ["Our DFT code, r²SCAN+rVV10 single point with density of states (9 atoms, 5×5×5 k-mesh, 11×11×11 k-mesh for the density of states): 24 s on 16 vCPUs (AMD EPYC)."]}}